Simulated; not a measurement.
{"fragment": "MoO2I", "formula": "MoO2I", "covered_by": "O*, 7 in the cell, or 6.2 a nm²", "face": "Mo(110)", "about": "Part of a network of reactions for the thermal atomic layer deposition of Mo on itself. The slab was cut from the crystal at rev-vdW-DF2's lattice (a = 3.149 Å), and is 6.7 Å thick, with its lowest 50% of atoms held. In rev-vdW-DF2's tests of this slab with Cl, CO and an adatom, a finer k-mesh than the energies' moved an energy of adsorption by up to 0.03 eV (1.5%), a wider cell (where the site was the same) by 0.02 eV (0.8%), and more held layers by 0.02 eV (0.9%), where the percentages are of those energies' mean size. ", "method": "Plane-wave PAW DFT in our DFT code. rev-vdW-DF2 made the structures and vibrations, from starts that learned potentials proposed, and r²SCAN+rVV10, optB88-vdW and RPBE are single points on those structures. optB88-vdW is close kin to rev-vdW-DF2, so their agreement shows little. RPBE has no dispersion, so it binds large fragments too weakly, to the slab and to each other. A star marks what is adsorbed. Energies are electronic, with no zero-point energy unless they say so. PET-MAD ran with D3 dispersion. The slab is Mo64, with its lowest 32 atoms held, in a cell of 1.12 nm² by 22.5 Å, with a dipole correction. Its k-mesh is 2×2 shifted for structures and 3×3 for energies, which are extrapolated from a Gaussian smearing of 0.2 eV. Each energy had a search for lower electronic states. rev-vdW-DF2's also tested for a magnet, and the other methods have spin only where it found one. In a bond or a structure the slab's atoms are marked (s) and the layer's (l), and z is from the slab's highest atom under the layer alone. Atoms count as bonded within 1.22 times the sum of their covalent radii plus 0.1 Å, and hollows of different stacking aren't told apart. Wavenumbers are with the slab held still, so by the reduced mass the stretch of a bond to one of its atoms is too low, by up to about half where that atom is much the lighter. The layer is held still too, so the stretch of a heavy atom's bond to one of its light atoms can be several times too low. The layer's copies are spectators, and whatever the equation names is added to them. Every structure has that same count, which stay whole on the slab but are arranged anew, and its energy is taken against the layer alone, as its own search arranged it, which needn't be the lowest way. What is added can squeeze the spectators into the rest of a small cell, which can cost more than on a wide face at this coverage. Only a metal atom that is added, bare or in a complex, may bond to spectators, and not if one of its ligands is their like. Any other bond to one counts as another species, and so as another step. Whether such a layer would form, or last at a process's temperature, isn't tested here.", "the_layer_alone_in_rev-vdW-DF2": {"copies_by_their_bonds": {"O to 3 Mo": 7}}, "known_errors": ["Against 9 binding energies of H, O and small molecules on Ru, Rh and Ir, derived from measurements, the mean absolute error was 0.33 eV (29% of the mean size) in rev-vdW-DF2, 0.49 (43%) in r²SCAN+rVV10, 0.33 (29%) in optB88-vdW and 0.29 (25%) in RPBE. In rev-vdW-DF2, all of them were too strong. RPBE's error is mostly that of NH₃ and two alkanes, which it binds too weakly or not at all. In rev-vdW-DF2, 7 differences between them of over 0.2 eV (0.61 on average) were 25% off, and 100% had the right sign. So rev-vdW-DF2 missed our pass mark (0.2 eV and 25%, with differences under 50% off and 85% right in sign). Trends between faces are barely tested. No measured case had a halogen, a precursor or a large ligand, or was on Mo or a compound.", "In all 26 whole reactions that were checked against tabulated enthalpies (of metal halides, carbonyls and RuO₄), all four methods put the way from the gaseous precursor to the film too far uphill, by a mean 1.6 to 1.9 eV a molecule (47% to 57% of the mean size). Their spread doesn't show this error, and how it's shared among the steps is unknown.", "That check is of clean faces. Among spectators only two values were checked, water's binding among O on Ru and CO's barrier to burning among O on Rh (with 0.44 of a layer, against the measured 0.5), and the mean absolute error was 0.18 eV (20% of the mean size) in rev-vdW-DF2, 0.33 (37%) in r²SCAN+rVV10, 0.18 (21%) in optB88-vdW and 0.27 (30%) in RPBE. These are too few for a pass.", "A lower arrangement may exist. A fragment that is no step's reactant has seldom had such a start.", "Of 161 random states and tops on covered faces, a search twice as long from another seed found one lower by over 0.1 eV for 29 (18%), by 1.12 eV at most, and only a higher one for 25. It found one for 1 of the 2 that had none.", "In 14 random cases with no spin in the narrower cells, VASP's r²SCAN+rVV10 gave the saddles' heights over their two ends within 0.008 eV of this program's on average (1.0% of their mean size), and 0.04 eV at worst."], "search": "The learned potential PET-MAD relaxed 56 starts, and then 48 changes to the lowest. One more had DFT's state on the clean face, held while the spectators settled. Some were set aside, as it bonded to a spectator (7 starts); it broke up (3 starts). Another learned potential relaxed the lowest again. DFT relaxed 6 of the proposed structures.", "reaction": "MoO2I(g) → MoO2I*", "its_energy_eV": {"covered": {"rev-vdW-DF2": -4.85, "r²SCAN+rVV10": -5.22, "optB88-vdW": -4.67, "RPBE": -2.74, "range": "2.48 eV, 57% of their mean size (0.55 eV without RPBE)", "signs": "agree"}, "clean": {"rev-vdW-DF2": -6.31, "r²SCAN+rVV10": -6.76, "optB88-vdW": -6.22, "RPBE": -4.38}}, "rise_from_the_clean_face_eV": {"rev-vdW-DF2": 1.47, "r²SCAN+rVV10": 1.53, "optB88-vdW": 1.55, "RPBE": 1.64, "range": "0.17 eV, 11% of their mean size (0.08 eV without RPBE)", "signs": "agree"}, "in_rev-vdW-DF2": {"bonded": "Mo to 4 Mo; I to 3 Mo; O to 3 Mo (×2)", "bonded_on_the_clean_face": "Mo to 4 Mo; I to 3 Mo; O to 3 Mo (×2)", "bonds_to_the_slab_Å": {"Mo1–Mo(s)": [2.43, 2.48, 2.69, 2.83], "I2–Mo(s)": [2.89, 3.0, 3.1], "O3–Mo(s)": [2.11, 2.13, 2.17], "O4–Mo(s)": [2.08, 2.16, 2.16]}, "own_bonds_Å": {"Mo1–I2": 3.04, "Mo1–O3": 2.14, "Mo1–O4": 2.15}, "bader_charge_e": -1.9, "bader_charges_e": {"Mo1": 0.61, "I2": -0.32, "O3": -1.09, "O4": -1.09}, "work_function_eV": {"the_layer_alone": 5.21, "with_it": 4.85}, "wavenumbers_cm-1": "39 64 103 137 163 230 333 338 351 387 487 497", "to_the_nearest_spectators_Å": ["O4–O(l) 2.83", "O3–O(l) 2.86", "I2–O(l) 3.24"], "structure_Å": "Mo1 0.00 0.00 1.66; I2 -1.35 2.60 2.46; O3 2.08 0.38 1.35; O4 -2.04 -0.57 1.28; Mo(s) -1.78 1.15 0.00; Mo(s) -0.83 -1.49 -0.14; Mo(s) 0.94 1.29 -0.17; Mo(s) 1.87 -1.31 0.00; Mo(s) -2.67 3.68 -0.01; Mo(s) 0.11 3.75 -0.02; Mo(s) 3.56 1.23 0.08; Mo(s) -3.52 -1.44 -0.02; O(l) -4.86 -0.49 1.18; O(l) 3.17 -2.26 1.21; O(l) -2.37 5.38 1.15"}, "doubts": ["Some of these results are doubtful; see the notes after them."], "notes_on_the_results": {"doubts": ["MoO2I* on the clean face is 0.47 eV higher in rev-vdW-DF2 in the lowest pose found with no bond past the usual limit.", "In rev-vdW-DF2 2 of 7 starts of MoO2I* on the clean face didn't stay as they were. The lowest of those became MoOI* + O*, 0.11 eV above the given state, which may be short-lived."]}, "run_times": ["a search for a fragment's layers with the learned potential PET-MAD (89 atoms): 1,288 s on 16 vCPUs (AMD EPYC).", "anneals by molecular dynamics, and relaxations with a learned potential, and not DFT (71 atoms): 128 s on one shared H100.", "relaxations with a learned potential, and not DFT, 2 runs (71 to 75 atoms): 1 to 2 s each on one shared H100.", "rev-vdW-DF2 relaxation of a slab in our DFT code, 11 runs (71 to 75 atoms): 40 to 286 s each on 16 vCPUs (AMD EPYC, Intel Xeon).", "rev-vdW-DF2 single point on a slab in our DFT code, with a search for lower electronic states, 3 runs (71 to 75 atoms): 17 to 425 s each on 16 vCPUs (AMD EPYC).", "a search for a fragment's poses with the learned potential PET-MAD (68 atoms): 442 s on 16 vCPUs (AMD EPYC).", "a search for a fragment's poses among spectators with the learned potential PET-MAD (75 atoms): 149 s on 16 vCPUs (AMD EPYC).", "a search for spectators' places around a held fragment with the learned potential PET-MAD (75 atoms): 97 s on 16 vCPUs (AMD EPYC).", "r²SCAN+rVV10 single point on a slab in our DFT code, with a search for lower electronic states, 2 runs (71 to 75 atoms): 104 to 386 s each on 16 vCPUs (AMD EPYC).", "optB88-vdW single point on a slab in our DFT code, with a search for lower electronic states, 2 runs (71 to 75 atoms): 49 to 54 s each on 16 vCPUs (AMD EPYC).", "RPBE single point on a slab in our DFT code, with a search for lower electronic states, 2 runs (71 to 75 atoms): 34 to 70 s each on 16 vCPUs (AMD EPYC, Intel Xeon).", "rev-vdW-DF2 force constants of an adsorbate by finite differences in our DFT code (75 atoms): 382 s on 16 vCPUs (AMD EPYC)."]}